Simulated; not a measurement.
{"formula": "CePaO4", "space_group": "I4_1/amd", "property": "relaxed structure and formation energy", "method": {"name": "r²SCAN", "program": "dft", "known_error": "On compounds of Pa to Cm in our tests, with or without rVV10, it missed over 50 measured formation enthalpies by 0.07 to 0.08 eV per atom and 147 volumes by 2.2% on average. Its competing phases and elements may have used any of our builds. Put on one zero, their energies agreed within 0.13 meV per atom in nine of ten, but about one magnetic run in fifty ended in another state."}, "notes": ["A learned potential took the relaxation's first steps, and DFT finished it. No distortion of lower symmetry was looked for, except any that an order of spins or orbitals brings, so the crystal may be unstable against one.", "The values with spin–orbit coupling rest on a further run, with no atom moved and the spins started along c. All the others leave it out. With Pa to Cm we haven't tested the coupling's effect on the formation energy against measurement, and it can differ much between functionals and between programs.", "The hull is built from a list of measured and predicted phases of these elements, in the same method. Most of those were relaxed by a learned potential and then loosely by DFT, which in a few left the potential's cell as it was.", "In our tests the cohesive energies of Th to Cm missed by up to 1 eV per atom.", "The states at the Fermi level are averaged over about 0.1 eV.", "The formation energy is relative to fcc Ce, tetragonal Pa and O₂ molecules.", "Few compounds of Pa have been made, so a missing competing phase is likelier than usual.", "The relaxed crystal is itself among the listed phases, one from the Materials Project.", "r²SCAN leaves the 4f electron of trivalent Ce at the Fermi level, which can make an insulator a metal. A partly filled 4f shell has several states in r²SCAN, and a calculation can end in one that is up to 0.1 eV per atom above the lowest.", "Protactinium has no stable isotope, so this crystal is radioactive.", "Without a U, r²SCAN can turn an insulating oxide or halide with moments into a metal.", "r²SCAN can give a metal moments that are too large, or that the real one lacks, and can choose the wrong order.", "The moment on Ce is the spin alone, without the orbital moment, which opposes the spin and is usually larger."], "caution": "Some of these results are doubtful; see the notes after them.", "structure": {"origin_choice": 2, "cell": {"a": 5.498, "c": 10.873}, "sites": [["Ce", "4a", 0, 0.75, 0.125], ["Pa", "4b", 0, 0.25, 0.375], ["O", "16f", 0.2676, 0, 0]], "relaxed_in": "r²SCAN", "before_relaxation": {"source": "a calculated one from the Materials Project", "space_group": "I4_1/amd", "origin_choice": 2, "cell": {"a": 5.487, "c": 10.869}, "sites": [["Ce", "4a", 0, 0.75, 0.125], ["Pa", "4b", 0, 0.25, 0.375], ["O", "16f", 0.2665, 0, 0]]}}, "values": {"formation_energy_eV_per_atom": -3.947, "energy_above_hull_meV_per_atom": 21, "cohesive_energy_eV_per_atom": 7.57, "band_gap_eV": 0.0, "states_at_fermi_level_per_eV_per_atom": 0.32, "unenhanced_sommerfeld_coefficient_mJ_per_K2_per_mol_of_atoms": 0.75, "density_g_per_cm3": 8.79, "volume_Å3_per_atom": 13.7, "magnetic_order": "ferromagnetic", "kind_of_order_is_decided_in_this_method": false, "net_moment_μB_per_formula_unit": 1.0, "formation_energy_with_spin_orbit_eV_per_atom": -3.962, "band_gap_with_spin_orbit_eV": 0.0, "states_at_fermi_level_with_spin_orbit_per_eV_per_atom": 0.39, "dimensions_of_bonding": 3, "is_polar": false, "nearest_neighbours_Å": {"Pa–O": 2.32, "Ce–O": 2.43}, "neighbours": {"Ce": "8 O at 2.43 Å [CeO₈ cube]", "Pa": "8 O at 2.32 Å [PaO₈ cube]", "O": "2 Pa at 2.32 Å and 2 Ce at 2.43 Å"}, "shortest_distances_of_other_pairs_Å": {"Ce–Ce": 3.87, "Ce–Pa": 3.87, "Pa–Pa": 3.87}, "lowest_mixture_of_other_formulas": [{"formula": "Ce3Pa2O10", "space_group": "P-1", "share_of_atoms": 0.5, "formation_energy_eV_per_atom": -3.943, "structure_is_by_analogy": true}, {"formula": "Ce2Pa3O10", "space_group": "C2/m", "share_of_atoms": 0.5, "formation_energy_eV_per_atom": -3.94, "structure_is_by_analogy": true}], "energy_above_that_mixture_meV_per_atom": -6}, "notes_on_the_results": {"notes": ["Through its 8 O, Ce shares edges with 4 Ce and 8 Pa. Through its 8 O, Pa shares edges with 8 Ce and 4 Pa.", "The crystal lies 21 meV per atom above another structure of this formula, one from Alexandria in space group R-3m. That structure has a formation energy of −3.968 eV per atom and 13.9 Å³ per atom, and is listed with 6 atoms in its primitive cell. On its own mesh of k-points, that structure's gap is 0.1 eV in r²SCAN (a full calculation may find another magnetic order, and a gap that differs by about 1 eV).", "The magnetic order is undecided, since the lowest states are too close to rank with confidence.", "In its magnetic order, a distortion strains the crystal by up to 0.3%, which is averaged out in the structure that is given."]}, "run_times": {"relaxation_and_ground_state": ["r²SCAN single point, 9 runs (12 atoms): from 16 s (147 k-points, light settings) to 2.5 min (147 k-points, spin-polarised, light settings) on 4 vCPUs (Intel Xeon), summing to 11 min.", "r²SCAN single point, 9 runs (spin-polarised): from 55 s (12 atoms, 600 k-points) to 4.8 min (24 atoms, 300 k-points) on 16 vCPUs (Intel Xeon), summing to 18 min.", "r²SCAN relaxation, 3 runs (spin-polarised): from 49 s (12 atoms, 245 k-points, 7 steps) to 5.0 min (24 atoms, 120 k-points, 6 steps) on 16 vCPUs (Intel Xeon), summing to 9.9 min.", "r²SCAN single point, 3 runs (spin-polarised): from 6 s (24 atoms, 64 k-points, light settings) to 61 s (24 atoms, 300 k-points) on 16 vCPUs, summing to 1.8 min.", "r²SCAN relaxation (24 atoms, 120 k-points, spin-polarised, 5 steps): 56 s on 16 vCPUs (Intel Xeon).", "r²SCAN single point with band energies, 3 runs (12 atoms, 576 k-points, spin-polarised): from 51 s (bands at 374 k-points) to 54 s (bands at 15 k-points) on 16 vCPUs (Intel Xeon), summing to 2.6 min.", "r²SCAN single point with density of states (12 atoms, 135 k-points, 1,080-point k-mesh for the density of states, spin-polarised): 92 s on 16 vCPUs (Intel Xeon).", "r²SCAN+SOC single point with density of states (12 atoms, 135 k-points, 1,080-point k-mesh for the density of states): 5.0 min on 16 vCPUs (Intel Xeon).", "Together these used 11 vCPU-hours."]}}